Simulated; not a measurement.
{"formula": "Ni7PtSi8", "space_group": "P-1", "property": "lattice thermal conductivity", "of": {"temperature_K": 600}, "method": {"name": "the phonons' Boltzmann equation with three-phonon, four-phonon and isotope scattering but none by electrons, and wave-like tunnelling between branches, on forces from r²SCAN", "program": "The DFT code, phono3py 4.13 and FourPhonon 1.3, with our own scripts for the force constants", "known_error": "In our test on six metals, against the lattice's part in published calculations that have the electrons' scattering, three came within 15% and three were about 2 to 4 times too high, and four carbides and nitrides that we checked for their high values were 4 to 9 times too high."}, "notes": ["The conductivity is the ordered model's. Scattering by disorder is left out, so the disordered alloy's may be several times lower, above all where it mixes unlike masses.", "The conductivity is a mean over directions, for the perfect lattice as it is at 0 K, whether or not that survives to this temperature.", "The force constants were fitted to the forces in 142 randomly displaced supercells, without the long-range forces of Born charges, which need a gap.", "In r²SCAN the crystal has no gap, or one of under 0.1 eV. Heat that electrons carry, which is most of a good metal's, is left out, and so is their scattering of phonons. In our test, InAs, InSb and black phosphorus, whose calculated gaps are under 0.1 eV, came within 13% of their measured conductivities. Cu, TiC and θ-TaN came within 15% of the lattice's part in published calculations that have that scattering, but W was 4 times as high. Al was about 2 to 3.5 times as high as published even without it. TiN, HfN, TaC and NbC, which were checked for their high values, were 4 to 9 times as high as published lattice parts.", "The strongest bonds set the cubic forces' share, which says little of a loosely held atom.", "The carriers' medians are weighted by the heat that each mode carries, and that of the free path needn't be the product of the other two. These medians follow whichever modes still carry the heat, so more scattering can raise them.", "Branches are counted from the lowest at each wavevector.", "The phonons' mesh has 175 wavevectors, and a listed mode's share of the heat is that of all its equivalent wavevectors together. The modes nearest Γ also stand for the longer waves that the mesh misses, so their shares, and those of the lowest frequencies, depend on the mesh.", "Tunnelling between branches is in the conductivity, and is left out of the shares of the heat and of the medians.", "The grains' walls are taken to scatter every phonon. The values by axis within one grain have the bulk crystal's tunnelling.", "This cell is nearly made up of copies of a smaller one, whose branches it folds together, so tunnelling's share isn't settled. In our test, on structures that a learned potential relaxed and with its forces, practically pure MgO, Si and AlN in cells of 16 to 64 atoms got 11 to 25% less conductivity than in their own cells, and up to 22% of it counted as tunnelling, against under 1%.", "The heat capacity and the diffusivity too are the vibrations' alone.", "The supercells' electrons are smeared by 0.2 eV, which weakens any anomaly that comes from the Fermi surface.", "Wavevectors q are in the reciprocal axes of the conventional cell.", "The values leave out spin–orbit coupling."], "caution": "Some of these results are doubtful; see the notes after them.", "values": {"conductivity_W_per_m_K": 2.5, "conductivity_by_axis_W_per_m_K": {"a": 2.6, "b": 2.6, "c": 2.4}, "principal_conductivities_W_per_m_K": [2.3, 2.6, 2.7], "isotopically_pure_conductivity_W_per_m_K": 2.5, "conductivity_in_100_nm_grains_W_per_m_K": 2.0, "conductivity_by_axis_within_one_100_nm_grain_W_per_m_K": {"a": 2.0, "b": 2.1, "c": 1.9}, "frequency_below_which_heat_is_carried_in_100_nm_grains_cm-1": {"50%": 64, "90%": 137}, "percent_of_heat_by_the_lowest_three_branches_in_100_nm_grains": 77, "lattice_thermal_diffusivity_mm2_per_s": 0.78, "isochoric_heat_capacity_MJ_per_m3_K": 3.24, "heat_carriers": {"median_free_path_nm": 27, "median_speed_km_per_s": 3.6, "median_lifetime_ps": 7.0, "percent_of_heat_capacity_that_carries_half_the_heat": 0.32}, "frequency_below_which_heat_is_carried_cm-1": {"50%": 60, "90%": 120}, "percent_of_heat_by_frequency_cm-1": {"0 to 40": 22, "40 to 60": 28, "60 to 80": 27, "80 to 100": 9, "100 to 120": 4, "120 to 140": 3, "140 to 160": 2, "160 to 180": 2, "over 180": 4}, "percent_of_heat_by_branch": {"1": 31, "2": 25, "3": 27, "4": 3, "5": 2, "6": 1, "7 to 96": 12}, "modes_that_carry_the_most_heat": [{"branch": 3, "at": "q = (1/7, 0, 0)", "equivalent_wavevectors": 2, "frequency_cm-1": 49, "speed_km_per_s": 6.6, "lifetime_ps": 12, "percent_of_heat": 4.3}, {"branch": 3, "at": "q = (0, 0, 1/5)", "equivalent_wavevectors": 2, "frequency_cm-1": 55, "speed_km_per_s": 5.1, "lifetime_ps": 13, "percent_of_heat": 3.2}, {"branch": 3, "at": "q = (1/7, −1/5, 0)", "equivalent_wavevectors": 2, "frequency_cm-1": 63, "speed_km_per_s": 5.8, "lifetime_ps": 9.2, "percent_of_heat": 3.2}, {"branch": 3, "at": "q = (0, 1/5, −1/5)", "equivalent_wavevectors": 2, "frequency_cm-1": 69, "speed_km_per_s": 6.2, "lifetime_ps": 7.2, "percent_of_heat": 3.1}, {"branch": 3, "at": "q = (1/7, 0, −1/5)", "equivalent_wavevectors": 2, "frequency_cm-1": 59, "speed_km_per_s": 6.2, "lifetime_ps": 7.8, "percent_of_heat": 3.1}, {"branch": 1, "at": "q = (1/7, 0, 0)", "equivalent_wavevectors": 2, "frequency_cm-1": 23, "speed_km_per_s": 3.7, "lifetime_ps": 26, "percent_of_heat": 3.0}, {"branch": 3, "at": "q = (0, 1/5, 0)", "equivalent_wavevectors": 2, "frequency_cm-1": 68, "speed_km_per_s": 6.0, "lifetime_ps": 7.2, "percent_of_heat": 2.8}, {"branch": 3, "at": "q = (1/7, 1/5, −1/5)", "equivalent_wavevectors": 2, "frequency_cm-1": 72, "speed_km_per_s": 5.9, "lifetime_ps": 6.9, "percent_of_heat": 2.3}], "heat_capacity_weighted_anharmonic_linewidth_percent_of_frequency": 2.7, "cubic_forces_at_classical_thermal_displacements_percent_of_harmonic": 25, "four_phonon_percent_of_heat_carrying_phonons_scattering": 4, "tunnelling_percent_of_conductivity": null}, "structure": {"cell": {"a": 7.656, "b": 7.673, "c": 8.5, "alpha": 114.29, "beta": 114.22, "gamma": 95.03}, "sites": [["Ni", "2i", 0.0292, 0.3394, 0.3762], ["Ni", "2i", 0.1637, 0.9691, 0.6253], ["Ni", "2i", 0.2244, 0.914, 0.1265], ["Ni", "2i", 0.279, 0.5909, 0.8706], ["Ni", "2i", 0.3424, 0.53, 0.3794], ["Ni", "2i", 0.4132, 0.2199, 0.1277], ["Ni", "2i", 0.4682, 0.1573, 0.6195], ["Pt", "2i", 0.0911, 0.2807, 0.8744], ["Si", "2i", 0.066, 0.6376, 0.386], ["Si", "2i", 0.1123, 0.1903, 0.1305], ["Si", "2i", 0.1407, 0.067, 0.3815], ["Si", "2i", 0.2114, 0.6211, 0.1369], ["Si", "2i", 0.3071, 0.8889, 0.8759], ["Si", "2i", 0.3626, 0.4452, 0.6254], ["Si", "2i", 0.4018, 0.3054, 0.8744], ["Si", "2i", 0.4431, 0.8617, 0.6256]], "relaxed_in": "r²SCAN", "starting_structure": "an ordered model of a disordered alloy, made by putting other elements into a structure from the Materials Project or the Crystallography Open Database and relaxing it with the learned potential PET-OMat"}, "ground_state": {"method": "r²SCAN", "program": "dft", "energy_above_hull_meV_per_atom": 6, "magnetic_order": "none"}, "notes_on_the_results": {"notes": ["Its phonons live so long that scattering by electrons, which is left out, may well dominate. So the conductivity may be several times too high, and fall too fast with temperature.", "The direction of the lowest principal value lies 9° from the normal to a and b.", "The conductivity would be 4% higher without four-phonon scattering, and unchanged in the relaxation-time approximation.", "Our own correction for the longest sound waves, which phono3py's mesh samples poorly, gives 18% of the conductivity.", "Tunnelling isn't calculated again for the mean values without four-phonon scattering, with one isotope of each element and in grains, but is held at 0.42 W/(m K).", "By the fitted force constants, the lowest optical mode at Γ is 91 cm⁻¹, with 85% of its kinetic energy on Pt; and the lowest mode of the waves that double the cell, at q = (0, 1/2, 1/2), is 68 cm⁻¹, with 54% of its kinetic energy on Pt, 27% on Ni and 19% on Si.", "A separate calculation of its harmonic spectrum, by frozen waves, found no imaginary mode at its own wavevectors."]}, "run_times": {"this_property": ["Drawing of randomly displaced supercells: 7 s on 4 vCPUs (AMD EPYC).", "r²SCAN single point, 146 runs: from 55 s (96 atoms, 18 k-points) to 5.0 min (160 atoms, 36 k-points) on 16 vCPUs (AMD EPYC), summing to 5.1 h.", "phono3py and FourPhonon, phonon Boltzmann transport with three-phonon scattering and randomly sampled four-phonon processes, after a fit of force constants to given forces (32 atoms, 175 three-phonon q-points): 28 min on 32 vCPUs (Intel Xeon).", "Together these used 97 vCPU-hours."]}}